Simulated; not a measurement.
{"formula": "MnF2", "space_group": "P4_2/mnm", "property": "the electronic and static permittivities, Born charges and optical vibrations at Γ", "method": {"name": "the dielectric response, starting from the crystal as relaxed in r²SCAN+rVV10", "program": "our DFT code", "run_in": "PBEsol+U", "as_run": ["Perturbation theory here doesn't take r²SCAN+rVV10 with spin, so the crystal was relaxed again in PBEsol+U, with a U of 3.9 eV on Mn. Its cell is then 3.1% larger, and its gap on the k-mesh is 3.46 eV."], "in_general": "Perturbation theory gives the electronic permittivity and Born charges, without dispersion corrections. Where it can't take the ground state's functional, the crystal is relaxed in another. Harmonic vibrations give the ions' part. Against measurements, r²SCAN's electronic permittivity was typically 5% off (HSE06's 2%), at worst 31% high or 66% low, and the top frequency 3%. Across 120 crystals, r²SCAN's static permittivity was typically 4% off below 20, and 21% above. Our DFT code gives the electrons' response and force constants. A repeat uses VASP. Our own scripts take slopes where VASP gives only forces or Berry phases, impose symmetry and sum rules, find the modes, and apply Gonze and Lee's formulas.", "caveats": ["In our tests on other crystals, without a U, PBEsol's electronic permittivity was typically 10% above measurement, and more at narrow gaps."]}, "notes": ["Our DFT code calculated the response to a field and the vibrations at Γ by perturbation theory in PBEsol+U, for the relaxed crystal, in its magnetic order."], "values": {"electronic_permittivity": 2.48, "static_permittivity": 7.8, "refractive_index": 1.575, "birefringence": 0.033, "lowest_optical_vibration_at_Γ_in_cm⁻¹": 53, "highest_vibration_at_Γ_without_the_longitudinal_shift_in_cm⁻¹": 464, "highest_vibration_at_Γ_with_the_longitudinal_shift_in_cm⁻¹": 479}, "structure": {"cell": {"a": 4.844, "c": 3.288}, "sites": [["Mn", "2a", 0, 0, 0], ["F", "4f", 0.3037, 0.3037, 0]], "relaxed_in": "r²SCAN+rVV10", "starting_structure": "a measured one from the Crystallography Open Database"}, "notes_on_the_results": {"notes": ["Perturbation theory here doesn't take r²SCAN+rVV10 with spin, so the crystal was relaxed again in PBEsol+U, with a U of 3.9 eV on Mn. Its cell is then 3.1% larger, and its gap on the k-mesh is 3.46 eV. In our tests on other crystals, without a U, PBEsol's electronic permittivity was typically 10% above measurement, and more at narrow gaps.", "Electronic permittivity ε∞, with the ions held: 2.44 in the plane of a and b and 2.55 along c, with a mean of 2.48. Well below the gap and above the vibrations, the mean gives a refractive index of 1.575, and the birefringence is 0.033, with the higher index for a field along c.", "Born charges in e, as means over directions: Mn +2.35 (principal values +2.09, +2.43 and +2.53), F −1.17 (principal values −1.57, −1.26 and −0.69).", "Static permittivity, with the ions free and the cell held: 8.20 in the plane of a and b and 7.09 along c, with a mean of 7.83. Of the 5.35 that the ions add to the mean, 2.57 comes from the vibration at 146 cm⁻¹ (kinetic energy 75% F and 25% Mn), 1.51 from that at 278 cm⁻¹ (59% F and 41% Mn) and 1.21 from that at 348 cm⁻¹ (82% F and 18% Mn). The polar vibrations' mean frequency, weighted by what each adds and taken over inverse squares, is 188 cm⁻¹.", "Optical vibrations at Γ, without the longitudinal shift, in cm⁻¹: 53, 113, 146* (×2), 211, 234 (×2), 249* (×2), 278*, 316, 325, 348* (×2), 464. Those marked * are infrared-active. The lowest one's kinetic energy is 100% F, and the highest one's 100% F. With the field that a long polar wave brings, the highest frequency in any direction is 479 cm⁻¹, and that vibration's kinetic energy is 70% F and 30% Mn."]}, "run_times": {"this_calculation": ["Our DFT code, PBEsol+U single point, 2 runs (6 atoms, spin-polarised): 6 s (175 k-points) and 18 s (448 k-points) on 4 vCPUs (Intel Xeon).", "Our DFT code, PBEsol+U relaxation (6 atoms, 175 k-points, spin-polarised, 6 steps): 19 s on 4 vCPUs (Intel Xeon).", "Our DFT code, PBEsol+U single point with band energies, 2 runs (6 atoms, 448 k-points, spin-polarised): 10 s (bands at 39 k-points) and 41 s (bands at 141 k-points) on 4 vCPUs (Intel Xeon).", "Our DFT code, PBEsol+U DFPT Γ-point phonons, permittivity and Born charges with their ground state (6 atoms, 175 k-points, spin-polarised): 44 s on 16 vCPUs (Intel Xeon).", "Together these used 18 vCPU-minutes."]}}